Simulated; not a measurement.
{"subject": "Segregation of Al in place of Ni to the coincidence interface of NiAl(110) with bcc Ta(110)", "series": ["Guests in place of Ni at the coincidence interface of NiAl(110) with bcc Ta(110), in which the guest changes", "Al in place of Ni at the interfaces of NiAl (CsCl type), in which the other material or the faces that meet changes"], "method": "Plane-wave PAW r²SCAN, at a cutoff of 480 eV, with no spin–orbit coupling, zero-point energy or entropy. The periodic cell has 132 sites and one guest for every 0.70 nm² of the interface, 8.6 Å from its images. Its size is fixed, and its second interface, whose atoms are held, is 16.5 Å away across the NiAl. The learned potential PET-MAD proposed forms at the interface from 29 starts. r²SCAN relaxed 5 of those forms, mostly the likeliest to be lowest. The perfect crystal, in a cell of 128 sites, was searched likewise. The interface has more symmetry than the whole cell, so some of the forms that were relaxed may be near copies. Only the lowest of any that match is listed. A guest beside a vacancy wasn't tried, and a large one may lie lower there. Nor was it tried on the sites of the Ta or inside that, where it may lie lower. Relaxations ran to 0.015 eV/Å, looser than the program's default, on 6 k-points with a Gaussian smearing of 0.25 eV. Each energy is a single point on 34 k-points, at a smearing of 0.15 eV, with a search for lower electronic states, extrapolated to no smearing. In those the program solves a few k-points and interpolates to the rest, which isn't its default, and the search's trials take a coarser mesh. The other cells' meshes are about as dense. The other methods are such single points on r²SCAN's lowest structures, scaled to their own volume of NiAl: PBEsol (360 eV, lengths × 0.9993) and RPBE (360 eV, lengths × 1.0186). Neighbours are an element's atoms up to 1.25 times as far as its nearest. A Bader charge is left out where the program warned that the basins are ill-defined. A segregation energy is a form's energy less that of the guest's lowest form in the perfect crystal, so a negative one means that the interface binds it. Whether the guest would dissolve or precipitate isn't tested.", "known_errors": "In our tests on 6 cases at interfaces, twice the area moved the lowest segregation energy by 0.04 eV on average (8% of the mean size, and at most 0.11 eV), and the change in the work of separation by 0.07 eV on average (8% of the mean size, and at most 0.18 eV). Harder searches on other potentials found a form over 0.05 eV lower, in the bulk or at the interface, in none of 20 random cases, and on the faces in 4 of 20. None of those tests had a compound wire or SiO2. ", "lab_check": "Too few measurements could be compared to pass or fail our segregation energies at interfaces. Against the only one, a loosely measured enthalpy at Al's interface with Al₂O₃, r²SCAN bound the guest too weakly, by 57% of the measured size.", "clean_interface": {"method": "r²SCAN", "surface_cells_of_wire_and_partner": [2, 3], "angle_between_their_shortest_lattice_vectors_deg": 0.0, "wire_strain_percent": 0, "partner_principal_strains_percent": [0.1, 0.1], "wire_thickness_A": 16.5, "partner_thickness_A": 9.3, "wire_atoms_in_a_full_layer": 12, "wire_atoms_added_at_the_interface": 12, "wires_outer_layers": [{"atoms": 12, "spacing_from_the_partners_first_layer_A": 2.31}], "pairs_across_the_interface": {"Al-Ta": {"shortest_A": 2.77, "within_3.49_A": {"pairs_per_nm2": 25.9, "mean_A": 2.9}}, "Ni-Ta": {"shortest_A": 2.67, "within_3.53_A": {"pairs_per_nm2": 25.9, "mean_A": 2.96}}}, "work_of_separation_J_m2": 3.84, "parted_face": "The faces keep the interface's own arrangement or number of atoms, so they aren't both perfect.", "work_of_adhesion_against_a_perfect_face_J_m2": 3.85, "work_of_parting_one_layer_within_the_wire_J_m2": 3.53, "found_by": "learned potentials' searches over translations and the number of the wire's formula units, with the lowest forms relaxed in r²SCAN. The orientation and termination were chosen, and the interface was kept sharp."}, "in_the_perfect_crystal": [{"form": "in place of Ni", "r²SCAN": {"site_without_the_guest": {"neighbours": "8 Al at a mean 2.48 Å and 6 Ni at a mean 2.86 Å", "Voronoi_volume_A3": 11.7}, "guest_to_neighbours_A": {"Al": [2.6, 2.6, 2.6, 2.6, 2.6, 2.6, 2.6, 2.6], "Ni": [2.8, 2.8, 2.8, 2.8, 2.8, 2.8]}, "guest_Voronoi_volume_A3": 12.7, "largest_move_of_the_host_A": 0.12, "guest_Bader_charge_e": 0.04}}], "at_the_interface": [{"form": "in place of Ni, 1.1 Å from the plane (the roomiest site)", "r²SCAN": {"site_without_the_guest": {"neighbours": "6 Al at a mean 2.51 Å, 2 Ta at a mean 2.70 Å and 4 Ni at a mean 2.87 Å", "Voronoi_volume_A3": 13.4}, "guest_to_neighbours_A": {"Al": [2.59, 2.59, 2.6, 2.61, 2.67, 2.68], "Ta": [2.7, 2.7], "Ni": [2.84, 2.84, 2.88, 2.9]}, "guest_Voronoi_volume_A3": 14.4, "largest_move_of_the_host_A": 0.12, "guest_Bader_charge_e": 0.02, "segregation_energy_eV": -0.43}}, {"form": "in place of Ni, 1.1 Å from the plane", "r²SCAN": {"site_without_the_guest": {"neighbours": "6 Al at a mean 2.47 Å, 2 Ta at a mean 2.67 Å and 4 Ni at a mean 2.88 Å", "Voronoi_volume_A3": 12.7}, "guest_to_neighbours_A": {"Al": [2.54, 2.54, 2.6, 2.6, 2.62, 2.62], "Ta": [2.71, 2.71], "Ni": [2.81, 2.81, 2.81, 2.82]}, "guest_Voronoi_volume_A3": 13.7, "largest_move_of_the_host_A": 0.13, "segregation_energy_eV": -0.41}}, {"form": "in place of Ni, 3.2 Å from the plane (the tightest site)", "r²SCAN": {"site_without_the_guest": {"neighbours": "8 Al at a mean 2.48 Å and 6 Ni at a mean 2.87 Å", "Voronoi_volume_A3": 11.7}, "guest_to_neighbours_A": {"Al": [2.57, 2.58, 2.58, 2.59, 2.59, 2.6, 2.6, 2.61], "Ni": [2.77, 2.8, 2.8, 2.8, 2.8, 2.87]}, "guest_Voronoi_volume_A3": 12.7, "largest_move_of_the_host_A": 0.13, "guest_Bader_charge_e": -0.04, "segregation_energy_eV": 0.03}}], "lowest_form": {"segregation_energy_eV": {"r²SCAN": -0.43, "PBEsol": -0.51, "RPBE": -0.47}, "agreement": "The methods agree on the sign. In r²SCAN, PBEsol and RPBE the interface binds the guest. They span 0.08 eV, or 16% of the largest."}, "cohesion": {"method": "The cell is parted between its two materials by 13 Å of vacuum, with a dipole correction, and relaxed. The change in the work of separation is the guest's energy on the faces less that in its lowest form at the interface (Rice and Wang's measure), so a positive one strengthens it and a negative one embrittles it. This is ideal brittle parting, with no plasticity, and it matters only as far as the guest gathers there. r²SCAN relaxed 3 of the potential's forms on the faces. The two materials stay joined at the cell's second interface.", "lab_check": "This sort missed its lab check, of the sign of a guest's effect on adhesion. With the guest in the lowest form that counted on either face, r²SCAN (in some cases r²SCAN+rVV10) had the right sign in 12 of 13 cases where it lowers a measured adhesion, and in 6 of 11 where it raises one (3 of 11 before we found values on oxides' faces unsound, and stopped counting them). With the guest kept on the wire's face those were 9 of 13 and 9 of 11. Most of the measurements are loose, and a bare face can be far more reactive than a real one.", "doubts": ["Some of these results are doubtful; see the notes after them."], "with_the_guest_on_the_face_of_the_wire": {"form": "in place of Ni, 0.4 Å beyond the outermost plane of the face of NiAl", "r²SCAN": {"site_without_the_guest": {"neighbours": "6 Al at a mean 2.46 Å and 4 Ni at a mean 2.83 Å"}, "guest_off_that_site_A": 0.55, "guest_to_neighbours_A": {"Al": [2.62, 2.62, 2.64, 2.64, 2.84, 2.84], "Ni": [2.73, 2.73, 3.22, 3.23]}, "largest_move_of_the_host_A": 0.19, "guest_Bader_charge_e": 0.04, "change_in_work_function_eV": -0.17, "segregation_energy_eV": -1.19}, "change_in_work_of_separation_eV_per_guest": {"r²SCAN": -0.76, "PBEsol": -0.69, "RPBE": -0.59}, "at_this_coverage": {"r²SCAN": {"J_m2": -0.18, "percent_of_the_clean_work": -4.6}}, "agreement": "The methods agree on the sign. In r²SCAN, PBEsol and RPBE it lowers the work of separation of the interface. They span 0.17 eV, or 22% of the largest."}, "with_the_guest_on_the_face_of_the_other_material": {"form": "1.9 Å beyond the outermost plane of the face of Ta, with one Ni site left empty on the other face", "r²SCAN": {"site_without_the_guest": {"neighbours": "6 Al at a mean 2.46 Å and 4 Ni at a mean 2.83 Å"}, "guest_to_neighbours_A": {"Ta": [2.62, 2.62, 2.94, 2.94]}, "largest_move_of_the_host_A": 0.15, "guest_Bader_charge_e": 0.12, "change_in_work_function_eV": -0.33, "segregation_energy_eV": -0.59}, "change_in_work_of_separation_eV_per_guest": {"r²SCAN": -0.17, "PBEsol": -0.05, "RPBE": -0.02}, "at_this_coverage": {"r²SCAN": {"J_m2": -0.04, "percent_of_the_clean_work": -1.0}}, "agreement": "In r²SCAN it lowers the work of this parting, which isn't the easiest. In PBEsol and RPBE the value is within 0.05 eV of zero. They span 0.15 eV, or 88% of the largest."}, "notes_on_the_results": {"doubts": ["The clean NiAl parts more easily within itself, so this isn't where the joint would break, and its own atoms may also gain by staying on the other face."]}}, "structure": {"about": "The lowest form at the interface, relaxed in r²SCAN, in Å, from the guest outwards. The interface is normal to z.", "cell": [[8.591, 0.0, 0.0], [2.864, 8.099, 0.0], [1.908, 0.719, 25.813]], "atoms": "Al 0.00 0.00 0.00; Al -1.44 -2.16 -0.12; Al 1.44 2.15 -0.12; Al -1.53 2.11 -0.10; Al 1.53 -2.11 -0.10; Al -1.48 -0.01 -2.22; Al 1.49 -0.01 -2.22; Ta 0.19 -1.47 2.26; Ta -0.17 1.47 2.25; Ni 2.84 0.01 -0.11; Ni -2.84 -0.01 -0.11; Ni -0.01 1.96 -2.11; Ni 0.01 -1.98 -2.12; Ta -2.68 -1.39 2.22; Ta 2.69 1.40 2.22; Ta -3.04 1.41 2.23; Ni -0.04 4.03 -0.10; Ni 0.05 -4.03 -0.10; Ta 3.06 -1.40 2.23; Ni 2.86 2.01 -2.15; Ni -2.87 2.00 -2.15; Ni -2.86 -2.03 -2.15; Ni 2.88 -2.02 -2.15; Ni 0.00 -0.01 -4.19; Al -4.25 -2.05 -0.13; Al 4.26 2.04 -0.13; Ta -1.41 0.00 4.54; Ta 1.46 -0.01 4.54; Al -4.29 -0.01 -2.15; Al 1.43 -4.05 -2.16; Al -1.43 -4.06 -2.16; Ta 1.43 4.06 2.17; Ta -1.44 4.09 2.17; Al 1.43 2.01 -4.18; Al -1.43 2.02 -4.18; Al -1.42 -2.04 -4.18; Al 1.43 -2.04 -4.18; Ni -2.86 4.05 -0.10; Ni -2.88 -0.01 -4.21; Ni 2.89 -0.01 -4.21; Ta 0.51 2.72 4.58; Ta -0.51 -2.72 4.58; Ta 2.35 -2.71 4.57; Ta -2.36 2.72 4.57; Ni 0.00 -4.07 -4.19; Ta 4.32 0.00 4.54; Ta 4.30 4.03 2.17; Ta 3.37 2.71 4.57; Al -4.29 -4.07 -2.16; Ta -3.38 -2.70 4.57; Al 4.30 2.01 -4.18; Al -4.29 -2.04 -4.18; Al -1.43 -0.02 -6.21; Al 1.43 -0.02 -6.21; Ni -2.86 -4.05 -4.19; Ni 0.00 2.00 -6.20; Ni 0.00 -2.04 -6.21; Ta -0.43 1.36 6.85; Ta 0.46 -1.35 6.89; Ni 2.87 2.01 -6.20; Ni -2.86 2.01 -6.20; Ni -2.86 -2.05 -6.21; Ni 2.86 -2.04 -6.21; Ta 2.43 1.36 6.84; Ta -2.40 -1.35 6.89; Al 1.44 -4.07 -6.20; Al -1.43 -4.07 -6.21; Al -4.29 -0.02 -6.22; Ta -3.29 1.37 6.85; Ta 3.33 -1.35 6.89; Ta 1.40 4.03 6.86; Ta -1.46 4.03 6.85; Ni -5.72 -4.06 -4.17; Ni 0.00 -0.03 -8.23; Al -4.29 -4.07 -6.20; Al -1.43 2.00 -8.23; Al 1.43 2.00 -8.23; Al -1.43 -2.05 -8.23; Al 1.43 -2.05 -8.23; Ni -2.86 -0.03 -8.23; Ni 2.86 -0.03 -8.23; Ta 4.27 4.03 6.85; Ni 0.00 -4.07 -8.22; Ta -1.11 0.06 9.18; Ta 1.76 0.06 9.18; Al 4.30 2.00 -8.23; Al -4.29 -2.05 -8.23; Ni -2.86 -4.07 -8.22; Ta -0.81 -2.77 9.18; Ta 0.48 2.69 9.25; Ta 2.06 -2.77 9.18; Ta -2.38 2.69 9.25; Ta 3.34 2.69 9.25; Ta -3.67 -2.77 9.18; Ta 4.62 0.06 9.18; Al -1.43 -0.03 -10.25; Al 1.43 -0.03 -10.25; Ni 0.00 2.00 -10.25; Ni 0.00 -2.06 -10.26; Ni -5.72 -4.07 -8.22; Ni -2.86 2.00 -10.25; Ni 2.87 1.99 -10.25; Ni -2.86 -2.05 -10.26; Ni 2.87 -2.06 -10.26; Al -4.29 -0.03 -10.25; Al -1.43 -4.08 -10.25; Al 1.44 -4.08 -10.25; Al 0.44 0.71 11.53; Ni -0.95 -1.35 11.48; Ni 1.91 -1.35 11.48; Al -2.42 0.71 11.53; Al -4.29 -4.08 -10.25; Ni -0.95 2.71 11.50; Ni 1.91 2.71 11.50; Al 3.30 0.71 11.53; Al 0.52 -3.40 11.53; Ni -3.81 -1.35 11.48; Al -2.35 -3.40 11.53; Ni -0.01 -0.06 -12.27; Al 3.38 -3.40 11.53; Al -1.43 1.99 -12.27; Al 1.43 1.99 -12.27; Al -1.43 -2.06 -12.29; Al 1.44 -2.06 -12.29; Ni 2.86 -0.06 -12.27; Ni -2.87 -0.06 -12.27; Ni 4.78 2.71 11.50; Ni 0.01 -4.06 -12.27; Al -4.29 1.99 -12.27; Al -4.29 -2.06 -12.29; Ni -2.85 -4.06 -12.27; Ni -5.71 -4.06 -12.27"}, "run_times": ["relaxations with the learned potential PET-MAD, which propose the guest's sites, 3 runs (128 to 132 atoms): 63 to 72 s each on 16 vCPUs (AMD EPYC, Intel Xeon).", "r²SCAN relaxation, 15 runs (128 to 132 atoms): 86 to 1,031 s each on 8 vCPUs (AMD EPYC, Intel Xeon).", "r²SCAN single point, with a search for lower electronic states, in the DFT code, 5 runs (128 to 132 atoms): 30 to 75 s each on one H200.", "PBEsol stresses of the perfect crystal, for its lattice, in the DFT code (2 atoms): 5 s on 16 vCPUs (AMD EPYC).", "PBEsol single point, with a search for lower electronic states, in the DFT code, 6 runs (128 to 132 atoms): 21 to 27 s each on one H200.", "PBEsol single point, with a search for lower electronic states, in the DFT code (128 atoms): 56 s on 16 vCPUs (AMD EPYC).", "RPBE stresses of the perfect crystal, for its lattice, in the DFT code (2 atoms): 7 s on 16 vCPUs (AMD EPYC).", "RPBE single point, with a search for lower electronic states, in the DFT code, 6 runs (128 to 132 atoms): 18 to 30 s each on one H200.", "RPBE single point, with a search for lower electronic states, in the DFT code (128 atoms): 88 s on 16 vCPUs (AMD EPYC).", "r²SCAN single point, with a search for lower electronic states, in the DFT code, 5 runs (132 atoms): 706 to 2,038 s each on 16 vCPUs (AMD EPYC, Intel Xeon)."]}